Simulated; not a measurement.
{"formula": "LiBeBO3", "space_group": "P-1", "property": "electronic permittivity and Born charges", "method": {"name": "HSE06 perturbation theory, with the ions held, on the structure from r²SCAN", "program": "dft", "known_error": "In our tests of HSE06 on 19 crystals without moments, the electronic permittivity was typically 2% from the measured one, and at worst 35% too low."}, "notes": ["The indices and the reflectance, at normal incidence, hold well below the gap and above the vibrations, and the polarisability is by Clausius and Mossotti's relation. A single permittivity is a mean over directions, and the single index and the reflectance follow from the mean electronic permittivity. The principal indices are listed lowest first, and the birefringence is their spread.", "Tensors have x along a and y in the plane of a and b, and a Born tensor is that of the atom at its site's listed position, with a row for each direction of the field. An element's sites are numbered in the structure's order.", "The structure's stability wasn't tested in HSE06.", "The remaining notes are on the crystal's structure and ground state.", "The gap in r²SCAN is typically 20 to 30% too narrow, by our tests."], "values": {"electronic_permittivity": 2.58, "refractive_index": 1.61, "principal_refractive_indices": [1.554, 1.626, 1.637], "birefringence": 0.083, "reflectance_below_the_gap": 0.054, "electronic_polarisability_Å3_per_formula_unit": 4.16, "electronic_permittivity_tensor": [[2.62, -0.01, -0.07], [-0.01, 2.68, -0.01], [-0.07, -0.01, 2.44]], "born_charges_e": [{"site": "Li", "mean": 1.05, "tensor": [[1.05, 0.01, -0.01], [-0.04, 1.05, -0.02], [0, 0, 1.07]]}, {"site": "Be", "mean": 1.89, "tensor": [[1.95, -0.14, 0], [0.19, 2.01, -0.1], [0.02, -0.1, 1.7]]}, {"site": "B", "mean": 2.11, "tensor": [[2.51, 0.13, -0.52], [-0.11, 2.71, -0.06], [-0.5, -0.05, 1.1]]}, {"site": "O1", "mean": -1.66, "tensor": [[-1.42, 0.15, 0.12], [0.16, -2.49, 0.12], [0.15, 0.07, -1.06]]}, {"site": "O2", "mean": -1.71, "tensor": [[-2.24, 0.36, 0.38], [0.34, -1.42, -0.09], [0.32, -0.05, -1.47]]}, {"site": "O3", "mean": -1.69, "tensor": [[-1.85, -0.51, 0.02], [-0.54, -1.86, 0.14], [0.01, 0.13, -1.35]]}]}, "structure": {"cell": {"a": 4.605, "b": 4.667, "c": 5.851, "alpha": 68.27, "beta": 72.17, "gamma": 61.12}, "sites": [["Li", "2i", 0.2441, 0.1299, 0.1617], ["Be", "2i", 0.142, 0.2733, 0.6568], ["B", "2i", 0.4293, 0.598, 0.7313], ["O", "2i", 0.1692, 0.9016, 0.7404], ["O", "2i", 0.2434, 0.4224, 0.3398], ["O", "2i", 0.3755, 0.3108, 0.7927]], "relaxed_in": "r²SCAN", "starting_structure": "a measured one from the Crystallography Open Database"}, "ground_state": {"method": "r²SCAN", "program": "dft", "energy_above_hull_meV_per_atom": 10, "magnetic_order": "none"}, "run_times": {"this_property": ["HSE06 single point (12 atoms, 36 k-points): 10 s on 16 vCPUs (Intel Xeon).", "HSE06 DFPT permittivity and Born charges with their ground state (12 atoms, 36 k-points, further k-points of its own for the field's response): 20 s on 16 vCPUs (AMD EPYC).", "Together these used 8.0 vCPU-minutes."]}}